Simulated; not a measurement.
{"formula": "ScFe2B2", "space_group": "I4/mmm", "property": "magnetic moments under pressure", "method": {"name": "r²SCAN, from cells of slightly less and more volume with the shape and atoms relaxed, at 0 K", "program": "dft", "known_error": "In our tests of r²SCAN on three strongly magnetic metals, the net moment's fall with pressure was within 12% of the measured one in two of them, but three times too small in YFe₂, and in 29 crystals whose d ln m/d ln V was 1 or more, another meta-GGA found no magnetic order in half, and typically differed by a factor of two in the rest."}, "notes": ["The remaining notes are on the crystal's structure and ground state.", "r²SCAN puts the magnetic metals Cr, Fe and Co too low in energy beside many of their compounds, so one that has been made can seem unstable, most of all where that element is among its competing phases.", "r²SCAN can give a metal moments that are too large, or that the real one lacks, and can choose the wrong order."], "caution": "The crystal's structure or ground state is in some doubt; see the notes after the results.", "structure": {"cell": {"a": 3.377, "c": 9.128}, "sites": [["Sc", "2a", 0, 0, 0], ["Fe", "4d", 0, 0.5, 0.25], ["B", "4e", 0, 0, 0.3994]], "relaxed_in": "r²SCAN", "starting_structure": "a calculated one from the Open Quantum Materials Database"}, "values": {"log_moment_slope_with_log_volume": 1.11, "hydrostatic_bulk_modulus_GPa": 206}, "ground_state": {"method": "r²SCAN", "program": "dft", "energy_above_hull_meV_per_atom": 61, "magnetic_order": "ferromagnetic", "kind_of_order_is_decided_in_this_method": false}, "notes_on_the_results": {"notes": ["With 2% less and more volume (steps of 0.02 in ln V), and the shape and atoms relaxed, in the same magnetic order, the pressure changes by +4.30 and −3.94 GPa, which is a bulk modulus of 206 GPa. Each 1% of volume changes a by 0.32% and c by 0.37%.", "The integral of the spin density's size, which is 0.91 μB per atom, changes by −2.17% when squeezed and by +2.26% when stretched, so d ln m/d ln V is 1.11. The net moment changes by −0.038 and +0.040 μB per formula unit.", "The remaining notes are on the crystal's structure and ground state.", "The magnetic order is undecided, since the lowest states are too close to rank with confidence."]}, "run_times": {"this_property": ["r²SCAN relaxation in a fixed cell, 5 runs (5 atoms, 1,728 k-points, spin-polarised): from 5 s (1 step) to 13 s (3 steps) on 16 vCPUs (AMD EPYC), summing to 40 s."]}}